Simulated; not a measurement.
{"material": "amorphous SiO₂/largely crystalline HfO₂ with an oxide layer of 75% Ga and 25% Ge", "family": "dipole layers between amorphous silica and largely crystalline hafnia", "design": {"dopant": "Ge", "codopant": "Ga", "share": 75}, "added_cations_1e14_per_cm2": {"Ga": 5.44, "Ge": 1.81}, "method": "Learned potentials made this structure. NEP89 quenched the two films, and PET-MAD relaxed them, and then, with every mass set to 25 u, melted the middle of the stack at 5000 K, held it at 3200 K for 4.5 ps, cooled it to 1400 K in 9 ps and then to 100 K, and relaxed it. r²SCAN at 500 eV (PAW, Γ point, dipole correction) then relaxed it for up to 12 steps, towards 0.12 eV/Å. Atoms tagged 0 stayed where the potentials put them, and those tagged 2 moved as one body. The undoped stacks' and crystalline oxides' values were calculated beforehand in the DFT code, with the same PAW files. A threshold shift is the vacuum step of a blank, which is the same stack with a layer of HfO₂, less this stack's.", "check_against_measurements": "This method missed its check: for six elements, differences between mean shifts were 0.32 V off, where 0.25 was allowed and predicting no change gives 0.44. That supports a large change's direction, and not its size. The other quantities are unchecked. No measured shift was compared for Ga. No measured shift was compared for Ge.", "limits": "There is no silicon channel, gate metal or fixed charge, and the layer was put at the interface by hand. The potentials have no explicit long-range electrostatics. PET-MAD's energies favour large dipoles more than r²SCAN's do, so it probably exaggerates differences between layers. The slab's free faces can set its gap. The melt's height is fixed by an assumed volume for each oxide, which the added thickness mostly repeats.", "note": "This is one small glass. Its step scatters from glass to glass by 0.6 to 1.2 V, depending on the layer, so only the mean of many is a prediction. A state's shares are as the DFT code divides it among the atoms, and another division would give other shares.", "zero_of_the_shifts": "The blank only adds HfO₂ to HfO₂, which should shift nothing, yet its vacuum step lies 0.26 ± 0.05 V from that of the stack with no layer, for an unknown cause. So the zero of these shifts is unsure by about that much, and those from the blank were mostly more negative than the measured ones.", "threshold_shift_of_all_cells_V": {"mean": 0.175, "standard_error": 0.072, "cells": 128, "mean_from_the_stack_with_no_layer": 0.44}, "r2SCAN": {"vacuum_step_hafnia_less_silica_eV": -0.61, "slab_gap_eV": 3.868, "highest_filled_state_shares": {"O": 0.96, "Si": 0.0, "Hf": 0.04, "Ga": 0.0, "Ge": 0.0}, "lowest_empty_state_shares": {"O": 0.57, "Si": 0.03, "Hf": 0.09, "Ga": 0.24, "Ge": 0.07}, "threshold_shift_V": -0.785, "largest_force_left_eV_per_angstrom": 0.274, "dopants": {"Ga": {"effective_coordination_number": 3.82, "oxygen_bond_angstrom": 1.853, "share_of_its_oxygens_on_Si": 0.26, "share_of_its_oxygens_on_Hf": 0.68}, "Ge": {"effective_coordination_number": 3.95, "oxygen_bond_angstrom": 1.75, "share_of_its_oxygens_on_Si": 0.14, "share_of_its_oxygens_on_Hf": 0.43}}, "Si_O_Si_bridges": 44, "oxygens_on_one_Si": 8, "O_O_bonds": 0}, "structure_from_the_learned_potentials": {"cell_angstrom": [10.5, 10.5, 29.0], "elements": "O O Si O Si O O O O O Si Si O O O O O O O Si O O Si O O O O O Si O O O O Si O Si O Si O O Si O O O Si O O O Si O Si Si Si Si Si O O O O O O O O O Si Si Si Si O Si O Si O O O Hf O O O O O O O Hf Hf O O O O O Hf Hf O O O O O O Hf Hf O O Hf O Hf O O Hf Hf O Hf Hf O O Hf O Hf O O Hf O O O O O O Hf O Hf O O Hf O O O Hf O Hf Hf O O Hf Hf O O Ga O Ge Ga O Ga Ge Ga O O Ga O Ga O O O O O O O", "tags": "111011001000011111000100110010101011101010011011010000000011000001111111212212121112222111212211112111111221122112221222212122221122111211222112111111111111111111111", "positions_angstrom": [[0.886, 3.444, 12.034], [10.236, 4.732, 9.648], [1.302, 0.702, 9.436], [2.556, 7.418, 8.82], [10.256, 4.221, 12.893], [7.702, 0.979, 13.268], [2.048, 0.667, 7.993], [3.734, 3.728, 6.059], [1.327, 9.646, 9.918], [0.396, 8.59, 7.775], [4.088, 7.032, 8.469], [5.14, 9.681, 6.94], [4.251, 5.845, 7.382], [2.025, 1.528, 10.659], [7.114, 9.34, 14.857], [6.576, 3.204, 12.253], [0.397, 7.239, 10.124], [9.981, 5.612, 12.1], [7.866, 5.01, 7.67], [4.957, 4.532, 6.744], [5.914, 10.472, 8.142], [8.184, 10.484, 9.464], [1.022, 4.642, 8.633], [4.654, 8.32, 7.679], [8.578, 2.012, 10.977], [6.534, 8.573, 10.263], [7.579, 8.41, 7.971], [7.849, 2.363, 8.409], [7.938, 2.316, 12.42], [9.134, 9.117, 5.898], [0.706, 2.193, 15.984], [1.551, 3.405, 7.721], [7.188, 4.275, 10.01], [1.189, 8.236, 9.123], [6.526, 6.632, 15.022], [9.86, 6.082, 10.542], [7.382, 7.963, 12.7], [7.139, 3.821, 8.489], [3.05, 5.826, 11.934], [9.204, 5.132, 5.527], [3.58, 5.32, 10.515], [6.347, 9.361, 5.865], [3.873, 10.435, 6.267], [2.365, 4.888, 9.542], [7.436, 7.8, 14.326], [7.524, 7.031, 5.784], [6.308, 5.966, 11.709], [1.273, 1.121, 13.222], [2.306, 0.413, 6.409], [4.635, 4.11, 10.829], [7.704, 5.474, 6.122], [7.001, 9.549, 8.965], [0.225, 5.644, 5.915], [2.143, 3.384, 6.179], [7.676, 8.526, 6.345], [5.615, 3.677, 7.96], [6.231, 4.824, 5.715], [2.024, 1.841, 5.676], [4.59, 6.448, 9.857], [10.336, 1.367, 9.164], [0.423, 7.21, 5.459], [0.58, 5.734, 7.508], [1.295, 9.807, 5.743], [1.266, 4.502, 5.35], [0.193, 8.676, 6.183], [7.116, 7.344, 11.231], [6.18, 4.414, 11.243], [8.749, 1.485, 9.476], [8.408, 6.77, 10.419], [6.88, 0.452, 14.594], [3.254, 2.813, 12.807], [1.872, 2.17, 12.152], [9.172, 6.95, 21.815], [9.186, 0.62, 18.004], [7.423, 9.702, 23.589], [5.675, 8.414, 23.209], [1.888, 8.529, 17.644], [2.177, 4.43, 21.626], [4.171, 8.534, 19.133], [3.926, 2.02, 23.648], [0.296, 5.575, 19.951], [3.894, 0.343, 20.056], [5.322, 0.765, 14.24], [9.179, 3.171, 23.213], [0.424, 0.586, 22.115], [5.68, 4.422, 21.629], [0.428, 2.02, 23.642], [9.218, 3.109, 17.809], [7.496, 0.335, 19.993], [4.003, 3.154, 19.29], [9.173, 8.414, 23.208], [9.209, 9.647, 19.362], [3.92, 9.704, 23.583], [7.424, 7.262, 23.636], [5.866, 6.194, 17.899], [0.403, 8.399, 19.717], [4.093, 5.57, 19.951], [7.336, 8.525, 19.085], [7.424, 5.831, 22.109], [5.624, 5.062, 15.976], [3.903, 7.9, 16.126], [2.19, 6.228, 18.666], [5.741, 9.827, 19.543], [7.315, 3.09, 19.573], [2.113, 9.623, 19.454], [3.922, 7.264, 23.635], [3.924, 4.459, 23.581], [2.213, 4.436, 19.569], [7.506, 1.91, 17.772], [0.42, 9.705, 23.58], [3.923, 5.833, 22.109], [1.922, 3.971, 15.986], [7.338, 5.61, 20.022], [7.428, 2.018, 23.65], [3.925, 0.586, 22.121], [0.426, 4.461, 23.577], [3.868, 6.931, 17.938], [5.678, 9.672, 21.631], [2.175, 6.952, 21.811], [5.679, 3.168, 23.216], [2.177, 1.7, 21.827], [10.0, 10.445, 15.07], [5.674, 6.946, 21.819], [0.354, 3.075, 19.834], [2.172, 9.676, 21.625], [9.177, 4.425, 21.626], [2.177, 3.172, 23.211], [5.678, 1.697, 21.834], [0.382, 1.876, 18.228], [2.537, 5.466, 14.592], [9.175, 1.7, 21.829], [7.426, 0.583, 22.122], [0.438, 0.385, 19.883], [3.839, 5.134, 16.806], [3.3, 2.641, 15.618], [2.173, 8.416, 23.205], [8.986, 5.895, 18.147], [5.716, 4.346, 19.353], [0.424, 5.835, 22.104], [7.429, 4.458, 23.584], [9.168, 9.675, 21.629], [9.131, 4.246, 19.502], [0.299, 6.901, 18.258], [0.425, 7.265, 23.631], [1.76, 3.481, 17.886], [9.784, 8.807, 15.714], [2.444, 10.422, 15.397], [2.445, 8.79, 15.96], [7.475, 6.808, 18.587], [5.59, 0.83, 18.137], [3.892, 1.519, 18.521], [0.975, 0.82, 14.928], [4.427, 2.287, 14.272], [0.224, 4.614, 14.384], [6.298, 3.669, 17.272], [3.524, 4.738, 13.271], [0.809, 5.833, 16.583], [0.84, 6.307, 14.814], [2.251, 0.753, 18.141], [5.036, 4.147, 14.232], [9.593, 8.48, 17.51], [1.068, 8.123, 15.002], [8.992, 7.494, 14.757], [8.981, 3.293, 13.157], [7.327, 1.295, 15.899]]}, "structure_after_r2SCAN": {"cell_angstrom": [10.5, 10.5, 29.0], "elements": "O O Si O Si O O O O O Si Si O O O O O O O Si O O Si O O O O O Si O O O O Si O Si O Si O O Si O O O Si O O O Si O Si Si Si Si Si O O O O O O O O O Si Si Si Si O Si O Si O O O Hf O O O O O O O Hf Hf O O O O O Hf Hf O O O O O O Hf Hf O O Hf O Hf O O Hf Hf O Hf Hf O O Hf O Hf O O Hf O O O O O O Hf O Hf O O Hf O O O Hf O Hf Hf O O Hf Hf O O Ga O Ge Ga O Ga Ge Ga O O Ga O Ga O O O O O O O", "tags": "111011001000011111000100110010101011101010011011010000000011000001111111212212121112222111212211112111111221122112221222212122221122111211222112111111111111111111111", "positions_angstrom": [[0.898, 3.57, 11.994], [10.212, 4.742, 9.616], [1.313, 0.717, 9.452], [2.556, 7.418, 8.82], [10.253, 4.326, 12.869], [7.646, 1.07, 13.294], [2.048, 0.667, 7.993], [3.734, 3.728, 6.059], [1.343, 9.654, 9.916], [0.396, 8.59, 7.775], [4.088, 7.032, 8.469], [5.14, 9.681, 6.94], [4.251, 5.845, 7.382], [2.031, 1.588, 10.664], [7.062, 9.48, 14.846], [6.648, 3.347, 12.324], [0.378, 7.242, 10.104], [9.844, 5.64, 12.025], [7.866, 5.01, 7.67], [4.957, 4.532, 6.744], [5.914, 10.472, 8.142], [8.186, 10.486, 9.465], [1.022, 4.642, 8.633], [4.654, 8.32, 7.679], [8.536, 2.045, 10.988], [6.482, 8.604, 10.239], [7.579, 8.41, 7.971], [7.849, 2.363, 8.409], [7.961, 2.389, 12.455], [9.134, 9.117, 5.898], [0.817, 2.524, 15.767], [1.551, 3.405, 7.721], [7.136, 4.302, 10.004], [1.189, 8.236, 9.123], [6.478, 6.786, 14.924], [9.8, 6.107, 10.477], [7.385, 8.084, 12.647], [7.139, 3.821, 8.489], [2.983, 5.864, 11.899], [9.204, 5.132, 5.527], [3.563, 5.327, 10.518], [6.347, 9.361, 5.865], [3.873, 10.435, 6.267], [2.37, 4.868, 9.534], [7.405, 7.957, 14.279], [7.524, 7.031, 5.784], [6.308, 6.039, 11.708], [1.019, 1.172, 13.088], [2.306, 0.413, 6.409], [4.616, 4.139, 10.946], [7.704, 5.474, 6.122], [7.001, 9.549, 8.965], [0.225, 5.644, 5.915], [2.143, 3.384, 6.179], [7.676, 8.526, 6.345], [5.615, 3.677, 7.96], [6.231, 4.824, 5.715], [2.024, 1.841, 5.676], [4.59, 6.421, 9.845], [10.336, 1.375, 9.202], [0.423, 7.21, 5.459], [0.58, 5.734, 7.508], [1.295, 9.807, 5.743], [1.266, 4.502, 5.35], [0.193, 8.676, 6.183], [7.106, 7.408, 11.212], [6.185, 4.48, 11.277], [8.741, 1.492, 9.5], [8.364, 6.834, 10.34], [6.826, 0.599, 14.642], [3.074, 2.834, 13.072], [1.792, 2.233, 12.158], [9.097, 7.329, 21.703], [9.168, 0.901, 17.924], [7.347, 10.082, 23.476], [5.6, 8.793, 23.097], [1.681, 8.972, 17.518], [2.102, 4.809, 21.513], [4.063, 8.911, 18.981], [3.851, 2.399, 23.535], [0.254, 5.917, 19.838], [3.805, 0.717, 19.946], [5.257, 0.896, 14.312], [9.103, 3.551, 23.101], [0.349, 0.965, 22.002], [5.605, 4.801, 21.516], [0.353, 2.399, 23.53], [9.147, 3.39, 17.755], [7.395, 0.748, 19.799], [3.929, 3.494, 19.121], [9.098, 8.794, 23.095], [9.125, 9.939, 19.273], [3.844, 10.084, 23.471], [7.348, 7.642, 23.523], [5.847, 6.5, 17.778], [0.322, 8.736, 19.624], [4.061, 5.933, 19.833], [7.219, 8.87, 19.041], [7.349, 6.21, 21.996], [5.579, 5.273, 15.95], [3.807, 8.19, 16.092], [2.16, 6.601, 18.566], [5.576, 10.248, 19.433], [7.271, 3.431, 19.542], [2.087, 10.034, 19.341], [3.846, 7.644, 23.522], [3.849, 4.839, 23.468], [2.19, 4.793, 19.477], [7.46, 2.132, 17.815], [0.345, 10.085, 23.467], [3.847, 6.212, 21.996], [1.946, 4.286, 15.98], [7.274, 5.971, 19.91], [7.353, 2.397, 23.538], [3.85, 0.965, 22.009], [0.351, 4.84, 23.464], [3.885, 7.227, 17.897], [5.603, 10.052, 21.518], [2.1, 7.332, 21.699], [5.603, 3.548, 23.103], [2.102, 2.08, 21.714], [9.928, 10.712, 15.173], [5.599, 7.326, 21.706], [0.273, 3.403, 19.796], [2.096, 10.055, 21.513], [9.101, 4.804, 21.513], [2.102, 3.551, 23.099], [5.602, 2.076, 21.721], [0.306, 2.194, 18.22], [2.568, 5.691, 14.531], [9.1, 2.08, 21.717], [7.351, 0.963, 22.01], [0.369, 0.732, 19.801], [3.791, 5.409, 16.771], [3.513, 2.79, 16.143], [2.098, 8.796, 23.092], [8.948, 6.212, 18.056], [5.667, 4.637, 19.29], [0.348, 6.214, 21.991], [7.354, 4.838, 23.471], [9.093, 10.055, 21.516], [9.07, 4.583, 19.408], [0.257, 7.24, 18.189], [0.35, 7.644, 23.518], [1.62, 3.837, 17.835], [9.707, 9.024, 15.667], [2.398, 10.699, 15.227], [2.363, 9.092, 15.887], [7.448, 7.172, 18.473], [5.469, 1.195, 17.997], [3.795, 2.05, 17.937], [0.877, 1.053, 14.838], [4.331, 2.369, 14.563], [0.246, 4.864, 14.297], [6.271, 3.932, 17.241], [3.476, 4.802, 13.248], [0.828, 6.069, 16.508], [0.86, 6.548, 14.737], [2.167, 1.13, 18.03], [4.916, 4.198, 14.29], [9.42, 8.723, 17.448], [1.014, 8.367, 14.92], [8.959, 7.683, 14.715], [9.07, 3.296, 13.191], [7.276, 1.468, 15.92]]}, "run_times": ["melt and quench of 2 cells with the learned potential PET-MAD, 64 runs (165 atoms): 2,608 to 5,691 s each on 4 vCPUs (AMD EPYC, Intel Xeon).", "r²SCAN relaxation, 128 runs (165 atoms): 103 to 816 s each on 16 vCPUs (AMD EPYC, Intel Xeon).", "HSE06 single point, 4 runs (165 atoms): 396 to 759 s each on 16 vCPUs (AMD EPYC)."]}